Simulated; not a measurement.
{"formula": "ZnAs2", "space_group": "P2_1/c", "property": "relaxed structure and ground state", "method": {"name": "LDA", "program": "dft", "in_general": "The crystal is relaxed with density functional theory in a plane-wave PAW code, using LDA, the local density approximation, with spin. DFT starts from a learned potential's guess (PET-MAD or PET-OMat) where that lies near the starting structure, and from the starting structure too where the guess goes far. A few collinear magnetic orders are tried wherever a moment survives, and the relaxation keeps the starting symmetry unless such an order lowers it. All this is at 0 K, for perfectly ordered crystals, without zero-point energy, spin–orbit coupling, a Hubbard U or long-range dispersion forces.", "caveats": ["Its PAW files were made for PBE, and in tests two programs' LDA formation energies typically differed by 0.01 eV per atom, and by 0.02 in oxides."]}, "values": {"volume_Å3_per_atom": 22.2, "density_g_per_cm3": 5.37, "formation_energy_eV_per_atom": -0.106, "band_gap_eV": 0.21, "least_direct_gap_eV": 0.21, "magnetic_order": "none"}, "structure": {"cell": {"a": 9.123, "b": 7.575, "c": 7.898, "beta": 102.52}, "sites": [["Zn", "4e", 0.0831, 0.2496, 0.3951], ["Zn", "4e", 0.3889, 0.6, 0.2232], ["As", "4e", 0.0646, 0.7444, 0.8918], ["As", "4e", 0.2382, 0.5117, 0.4312], ["As", "4e", 0.2437, 0.5073, 0.9384], ["As", "4e", 0.3869, 0.5773, 0.72]], "relaxed_in": "LDA", "starting_structure": "a measured one from the Crystallography Open Database", "before_relaxation": {"space_group": "P2_1/c", "cell": {"a": 9.287, "b": 7.691, "c": 8.01, "beta": 102.28}, "sites": [["Zn", "4e", 0.0809, 0.2479, 0.3957], ["Zn", "4e", 0.3925, 0.5963, 0.2207], ["As", "4e", 0.0691, 0.7468, 0.8919], ["As", "4e", 0.2401, 0.513, 0.4345], ["As", "4e", 0.2414, 0.5082, 0.9368], ["As", "4e", 0.3803, 0.5776, 0.7226]]}}, "measured": ["Measured at an unlisted temperature: a = 9.287 Å, b = 7.691 Å, c = 8.010 Å and β = 102.28° (Fleet, Acta Crystallographica B 30, 122, 1974; COD 2106677). The relaxed volume is 4.7% smaller. In the measured cell, the relaxed fractional coordinates put every atom within 0.07 Å of its measured place."], "notes_on_the_results": {"notes": ["Relaxed ZnAs₂: space group P2_1/c, 24 atoms in the primitive cell, 22.20 Å³ per atom, 5.37 g/cm³", "Neighbours: Zn1 has 4 As (2 at 2.37, 1 at 2.41 and 1 at 2.42 Å) [ZnAs₄ tetrahedron]. Zn2 has 4 As (1 at 2.41, 1 at 2.44 and 2 at 2.45 Å) [ZnAs₄ tetrahedron, angles 105 to 124°]. As1 has 2 Zn at 2.37 Å and 2 As at 2.40 and 2.41 Å. As2 has 2 As at 2.41 and 2.44 Å and 2 Zn at 2.42 and 2.45 Å. As3 has 2 As at 2.40 and 2.44 Å and 2 Zn at 2.41 and 2.45 Å. As4 has 2 Zn at 2.41 and 2.44 Å and 2 As at 2.44 Å. The shortest Zn–Zn distance is 3.95 Å.", "Formation energy: −0.106 eV per atom, from hcp Zn (space group P6_3/mmc) and grey As (space group R-3m).", "Magnetism: no moments survive from a start with parallel spins.", "Band gap (LDA): 0.21 eV, direct, at Γ. The valence bands are as high at a point near k = (0, 0.33, 0), to within 0.01 eV. Here k is in the reciprocal axes of the conventional cell."]}, "run_times": {"this_calculation": ["The learned potential PET-MAD, first guess at the structure, which DFT may not use (24 atoms): 23 s on 4 vCPUs (AMD EPYC).", "LDA single point, 3 runs (24 atoms): from 11 s (24 k-points, light settings) to 29 s (3×3×3 k-mesh, spin-polarised) on 4 vCPUs (AMD EPYC), summing to 58 s.", "LDA single point, 2 runs (24 atoms): 14 s (80 k-points) and 25 s (96 k-points) on 16 vCPUs.", "LDA relaxation (24 atoms, 36 k-points, 5 steps): 26 s on 16 vCPUs (Intel Xeon).", "LDA single point with band energies (24 atoms, 40 k-points, bands at 99 k-points): 19 s on 16 vCPUs (AMD EPYC).", "LDA single point with band energies (24 atoms, 40 k-points, bands at 14 k-points): 20 s on 4 vCPUs (AMD EPYC).", "Together these used 29 vCPU-minutes."]}}